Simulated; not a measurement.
{"formula": "LaScAgAl", "space_group": "F-43m", "property": "Bader charges", "method": {"name": "r²SCAN, with Bader's analysis of the density", "program": "our DFT code", "known_error": "In our tests on over 100 crystals, our DFT code's and VASP's mean charges of an element differed by 0.01 e in the median, and by about 0.3 e at most, in perchlorates, where our DFT code's match a calculation with all the electrons."}, "notes": ["A Bader charge is not an oxidation state: in a salt it's usually smaller, and in an alloy it also counts how the atoms share the space.", "Our own script averages the atoms' charges, and gives any maximum of the density on a bond between two like atoms of a non-metal or metalloid to those atoms.", "Electrons between the atoms, as in an electride, count as an atom's unless the density has a maximum there."], "structure": {"cell": {"a": 7.293}, "sites": [["La", "4a", 0, 0, 0], ["Sc", "4b", 0.5, 0.5, 0.5], ["Ag", "4c", 0.25, 0.25, 0.25], ["Al", "4d", 0.75, 0.75, 0.75]], "relaxed_in": "r²SCAN", "starting_structure": "a calculated one from the Alexandria database"}, "values": {"mean_charges_e": {"La": 1.21, "Sc": 1.42, "Ag": -1.19, "Al": -1.44}, "mean_basin_volumes_Å3": {"La": 23.5, "Sc": 14.3, "Ag": 28.1, "Al": 31.0}}, "ground_state": {"method": "r²SCAN", "program": "our DFT code", "energy_above_hull_meV_per_atom": 98, "magnetic_order": "none"}, "run_times": {"this_property": ["Our DFT code, r²SCAN single point with Bader charges (4 atoms, 13×13×13 k-mesh): 16 s on 4 vCPUs (Intel Xeon)."]}}